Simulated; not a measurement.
{"material": "amorphous Al₇₅Ba₂₅ oxide", "family": "silicate glasses and oxynitrides", "design": {"base": "Al", "second": "Ba", "second_percent": 25, "third": null, "third_percent": 0, "fourth": null, "fourth_percent": 0, "nitrogen": 0}, "nominal_atomic_percent": {"Al": 31.58, "Ba": 10.53, "O": 57.89}, "method": "One cell of this glass, which learned potentials quenched from the melt and DFT then relaxed. One cell's values scatter about the glass's. Springs kept the hot anions from pairing. So fast a quench leaves more disorder than a real glass has, and the composition may really crystallise or unmix. VASP then calculated the cells in r²SCAN+rVV10 at one k-point, without spin. A cell counts as relaxed if no force is over 0.15 eV/Å. A learned potential proposes how the ions follow a strain or a field, and directions in which it slides are pinned. That can leave one cell's modulus a fifth too high. The moduli are Voigt's averages, an upper bound. Neighbours are counted within 1.32 times the cation's usual distance to its three nearest anions, and their means are over the cations. The mean bond length averages each kind of bond's median. The formation energy is from the elements' crystals and molecules, whose runs had their own cutoff and k-meshes, with no correction. The electrons' responses are plain r²SCAN's. The spectrum is of independent electrons on a finer mesh, with the empty bands raised by HSE06's shift. Tauc's line is fitted where α is 30,000 to 200,000 per cm, and no gap is given where it ends well below the cells' lowest transitions. The index is at 633 nm, from ε∞ in a finite field, with that spectrum's dispersion.", "check_against_measurements": {"summary": "Against measurements on dense films and bulk glasses of oxides and oxynitrides, this method's mean error, and its root-mean-square error in a change, were: density 1% low and 5% (45 cases); Young's modulus 18% low and 21% (29 cases); index 1% high and 3% (34 cases); dielectric constant κ 3% low and 37% (76 cases); Tauc gap 13% low and 23% (31 cases, and 1 with no value). Over amorphous materials of all sorts, they were 1% high and 2% for 50 bond lengths, and 1% high and 13% for 53 coordination numbers. No formation energy or thermal conductivity was compared.", "properties": {"density": {"bar": "met", "least_change_taken_as_resolved": "12%"}, "Young's modulus": {"bar": "missed, with an error in a change of 21% (23% among films), against a bar of 11% and 64% for predicting no change", "least_change_taken_as_resolved": "26%"}, "refractive index": {"bar": "missed, with an error in a change of 4.1% among films, against a bar of 3.5% and 19% for predicting no change", "least_change_taken_as_resolved": "7%"}, "dielectric constant κ": {"bar": "missed, with an error in a change of 37% (45% among films), against a bar of 15% and 90% for predicting no change", "least_change_taken_as_resolved": "57%"}, "Tauc gap": {"bar": "missed, with an error in a change of 23%, against a bar of 9% and 39% for predicting no change", "least_change_taken_as_resolved": "26%"}, "mean bond length": {"bar": "missed, with an error in a change of 2.7% among films, against a bar of 2% and 22% for predicting no change", "least_change_taken_as_resolved": "4%"}, "mean coordination number": {"bar": "missed, with an error in a change of 13% (15% among films), against a bar of 10% and 69% for predicting no change", "least_change_taken_as_resolved": "17%"}}}, "atoms_in_the_cell": {"Al": 32, "Ba": 10, "O": 58}, "density_g_per_cm3": 3.814, "youngs_modulus_gpa": 97.064, "mean_coordination": 5.167, "mean_bond_length_angstrom": 2.197, "formation_energy_ev_per_atom": -3.279, "bulk_modulus_gpa": 67.53, "shear_modulus_gpa": 38.504, "failures": [], "structure_from_the_learned_potential": {"cubic_cell_side_angstrom": 11.141, "positions_angstrom": {"Al": [[6.104, 7.117, 6.708], [1.462, 0.923, 0.179], [10.091, 4.607, 8.206], [8.474, 5.07, 0.025], [8.863, 7.86, 1.097], [3.016, 7.139, 6.703], [5.068, 9.415, 8.642], [10.243, 8.109, 3.927], [9.492, 3.893, 2.606], [6.437, 2.436, 6.345], [4.674, 8.444, 4.359], [5.96, 4.217, 3.709], [2.395, 10.825, 8.891], [0.027, 7.283, 6.71], [3.007, 7.569, 9.877], [11.018, 11.006, 5.03], [7.377, 6.963, 3.677], [10.99, 10.071, 7.806], [1.311, 2.05, 3.107], [4.6, 4.607, 6.446], [6.725, 10.538, 1.461], [4.779, 0.251, 10.869], [2.001, 5.504, 8.496], [9.485, 1.561, 7.037], [8.137, 5.018, 5.513], [4.045, 2.381, 1.863], [0.571, 9.199, 10.929], [0.903, 2.397, 8.845], [3.001, 4.377, 3.63], [1.813, 7.235, 3.907], [5.404, 0.384, 3.865], [6.906, 2.539, 1.26]], "Ba": [[3.155, 0.89, 5.928], [0.168, 4.277, 5.289], [7.644, 10.235, 5.631], [5.33, 7.327, 1.121], [9.586, 0.365, 2.272], [8.279, 8.87, 9.415], [2.629, 10.038, 2.309], [4.816, 3.929, 9.652], [1.078, 4.751, 0.69], [8.749, 1.92, 9.955]], "O": [[4.447, 4.632, 4.638], [8.872, 7.576, 2.877], [4.92, 3.008, 7.098], [0.562, 10.678, 0.771], [6.373, 8.632, 7.589], [7.349, 6.668, 5.459], [10.573, 2.807, 7.854], [9.892, 9.788, 4.385], [1.724, 5.542, 3.594], [6.917, 11.016, 3.136], [3.468, 4.077, 1.98], [2.961, 5.815, 10.068], [0.337, 1.901, 10.425], [4.799, 1.961, 0.287], [5.762, 2.924, 2.551], [0.92, 0.475, 3.76], [10.269, 6.987, 5.258], [4.51, 10.138, 4.56], [4.534, 7.575, 5.925], [5.68, 5.613, 7.416], [0.629, 8.192, 3.101], [7.149, 3.827, 11.14], [4.037, 1.103, 3.084], [9.64, 0.066, 8.035], [5.054, 10.216, 1.043], [9.474, 4.602, 9.79], [0.78, 10.485, 6.402], [7.881, 6.74, 0.106], [3.407, 7.773, 3.377], [3.03, 5.328, 6.968], [9.006, 4.788, 6.927], [2.274, 7.401, 8.261], [0.286, 5.755, 7.737], [8.456, 2.623, 2.081], [7.831, 9.3, 0.951], [10.23, 8.336, 0.096], [2.05, 8.294, 11.134], [2.949, 0.189, 10.524], [6.211, 8.238, 3.585], [2.133, 1.834, 1.525], [11.05, 3.041, 2.786], [0.849, 9.984, 9.28], [10.317, 8.466, 7.675], [7.813, 1.987, 7.327], [6.599, 5.614, 2.91], [9.895, 1.183, 5.411], [1.936, 1.205, 8.167], [5.734, 10.789, 9.507], [7.214, 0.878, 0.604], [5.935, 1.094, 5.38], [4.651, 8.132, 9.786], [6.811, 3.835, 5.26], [3.58, 10.011, 7.927], [9.673, 5.035, 1.306], [9.092, 4.69, 4.102], [1.672, 3.9, 9.074], [1.628, 7.45, 5.711], [2.23, 2.939, 4.311]]}}, "structure_relaxed_by_dft": {"cubic_cell_side_angstrom": 11.127, "positions_angstrom": {"Al": [[6.088, 7.125, 6.685], [1.436, 0.916, 0.174], [10.071, 4.618, 8.234], [8.479, 5.04, 0.066], [8.87, 7.84, 1.094], [3.01, 7.133, 6.683], [5.068, 9.434, 8.61], [10.218, 8.104, 3.931], [9.483, 3.891, 2.661], [6.432, 2.448, 6.327], [4.659, 8.43, 4.333], [5.968, 4.214, 3.709], [2.377, 10.813, 8.871], [0.027, 7.266, 6.701], [3.025, 7.581, 9.853], [11.022, 10.978, 5.026], [7.359, 6.969, 3.656], [10.971, 10.045, 7.798], [1.315, 2.037, 3.108], [4.593, 4.61, 6.431], [6.731, 10.505, 1.437], [4.752, 0.258, 10.841], [2.007, 5.503, 8.495], [9.494, 1.566, 7.014], [8.136, 5.048, 5.551], [4.033, 2.382, 1.851], [0.574, 9.177, 10.918], [0.89, 2.406, 8.83], [2.996, 4.383, 3.618], [1.794, 7.226, 3.89], [5.399, 0.383, 3.839], [6.897, 2.539, 1.28]], "Ba": [[3.16, 0.874, 5.915], [0.202, 4.258, 5.323], [7.623, 10.254, 5.644], [5.28, 7.283, 1.109], [9.551, 0.405, 2.315], [8.275, 8.679, 9.362], [2.623, 10.029, 2.297], [4.831, 3.937, 9.643], [1.049, 4.66, 0.655], [8.704, 1.858, 9.927]], "O": [[4.446, 4.642, 4.62], [8.857, 7.575, 2.874], [4.921, 3.012, 7.091], [0.529, 10.663, 0.768], [6.354, 8.654, 7.544], [7.335, 6.689, 5.44], [10.551, 2.831, 7.835], [9.866, 9.782, 4.398], [1.706, 5.53, 3.598], [6.907, 10.982, 3.121], [3.449, 4.073, 1.967], [2.979, 5.824, 10.063], [0.321, 1.91, 10.411], [4.787, 1.959, 0.28], [5.738, 2.925, 2.554], [0.945, 0.459, 3.763], [10.247, 6.975, 5.255], [4.516, 10.124, 4.551], [4.523, 7.566, 5.897], [5.664, 5.626, 7.406], [0.61, 8.191, 3.094], [7.153, 3.806, 0.008], [4.026, 1.089, 3.055], [9.636, 0.07, 8.0], [5.058, 10.197, 1.012], [9.517, 4.564, 9.844], [0.787, 10.43, 6.393], [7.873, 6.711, 0.113], [3.388, 7.759, 3.356], [3.022, 5.319, 6.954], [8.928, 4.894, 7.026], [2.283, 7.396, 8.247], [0.29, 5.748, 7.744], [8.417, 2.645, 2.145], [7.856, 9.288, 0.916], [10.245, 8.265, 0.079], [2.093, 8.33, 11.114], [2.923, 0.192, 10.508], [6.175, 8.218, 3.525], [2.116, 1.832, 1.515], [11.03, 3.013, 2.798], [0.839, 9.967, 9.27], [10.3, 8.439, 7.673], [7.817, 1.984, 7.284], [6.62, 5.596, 2.898], [9.937, 1.205, 5.394], [1.904, 1.202, 8.147], [5.707, 10.826, 9.467], [7.223, 0.887, 0.632], [5.927, 1.121, 5.343], [4.679, 8.134, 9.75], [6.808, 3.86, 5.269], [3.564, 10.001, 7.909], [9.658, 5.037, 1.364], [9.118, 4.651, 4.179], [1.684, 3.897, 9.076], [1.619, 7.439, 5.695], [2.24, 2.937, 4.301]]}}, "run_times": ["melt and quench on the learned potential PET-MAD-S 1.6 (with VASP's single points, to correct its pressure), 6 runs (100 to 102 atoms): 6,919 to 9,547 s each on 4 vCPUs (AMD EPYC).", "r²SCAN+rVV10 relaxation in VASP, 6 runs (100 to 102 atoms): 376 to 1,545 s each on 16 vCPUs (AMD EPYC, Intel Xeon).", "r²SCAN response to a field in VASP, 4 runs (100 to 102 atoms): 933 to 1,976 s each on 16 vCPUs (AMD EPYC).", "r²SCAN+rVV10 force constants in VASP, 4 runs (100 to 102 atoms): 624 to 834 s each on 16 vCPUs (AMD EPYC).", "r²SCAN+rVV10 elastic constants in VASP, 6 runs (100 to 102 atoms): 773 to 2,609 s each on 16 vCPUs (AMD EPYC, Intel Xeon).", "HSE06 levels in VASP, 4 runs (100 to 102 atoms): 161 to 258 s each on 16 vCPUs (AMD EPYC, Intel Xeon).", "r²SCAN optical spectrum in VASP, 4 runs (100 to 102 atoms): 402 to 875 s each on 16 vCPUs (AMD EPYC, Intel Xeon)."]}